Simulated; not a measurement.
{"formula": "Cu2Zn", "space_group": "Cmcm", "property": "plasma frequency and Fermi velocity", "method": {"name": "r²SCAN", "program": "The DFT code and BoltzTraP2 26.3.1", "known_error": "In our tests on 28 metals, its plasma frequencies missed the measured ones by 13% in the median and were mostly too high, most of all in the magnets Fe and FeSn, at 1.7 and 2.6 times the measured."}, "notes": ["BoltzTraP2 interpolated the bands from 414 irreducible k-points. The sums over the Fermi surface are at 300 K, without spin–orbit coupling. The plasma frequency is Drude's, unscreened. All electrons are taken to have one mean free path λ, which isn't calculated. Correlations that make electrons heavier are left out."], "structure": {"cell": {"a": 7.711, "b": 4.446, "c": 4.224}, "sites": [["Cu", "8g", 0.1681, 0.1685, 0.25], ["Zn", "4c", 0, 0.6759, 0.25]], "relaxed_in": "r²SCAN", "starting_structure": "a calculated one from the Alexandria database"}, "values": {"plasma_frequency_eV": 8.76, "rms_fermi_velocity_1e5_m_per_s": 11.9, "resistivity_times_mean_free_path_1e-16_ohm_m2": 7.8, "lowest_plasma_frequency_eV": 8.14, "highest_plasma_frequency_eV": 9.77, "resistivity_times_mean_free_path_along_best_axis_1e-16_ohm_m2": 6.23, "resistivity_times_mean_free_path_along_worst_axis_1e-16_ohm_m2": 9.07}, "ground_state": {"method": "r²SCAN", "program": "dft", "energy_above_hull_meV_per_atom": 5, "magnetic_order": "none"}, "notes_on_the_results": {"notes": ["The plasma frequency is 9.77 eV along c, 8.27 along b and 8.14 along a, with a root mean square of 8.76. On their own k-mesh, these sums have 0.25 states per eV and atom at the Fermi level.", "The resistivity times λ is 6.23 × 10⁻¹⁶ Ω m² along c, 8.76 along b and 9.07 along a, with a harmonic mean of 7.80."]}, "run_times": {"this_property": ["r²SCAN single point with band energies, 3 runs (6 atoms, 640 k-points): from 17 s (bands at 179 k-points) to 27 s (bands at 320 k-points) on 4 vCPUs (AMD EPYC), summing to 64 s.", "BoltzTraP2, band interpolation and Boltzmann transport, 2 runs (6 atoms, 4 bands): 7 s (179 irreducible k-points) and 8 s (414 irreducible k-points) on 4 vCPUs (AMD EPYC).", "Together these used 5.3 vCPU-minutes."]}}